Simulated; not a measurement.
{"formula": "CuAl2O4", "space_group": "Fd-3m", "property": "relaxed structure and ground state", "method": {"name": "rev-vdW-DF2", "program": "VASP 6.6.1", "in_general": "The crystal is relaxed with density functional theory in VASP, a plane-wave PAW code, using rev-vdW-DF2, a nonlocal van der Waals functional, with spin. DFT starts from a learned potential's guess (PET-MAD or PET-OMat) where that lies near the starting structure, and from the starting structure too where the guess goes far. A few collinear magnetic orders are tried wherever a moment survives, and the relaxation keeps the starting symmetry unless such an order lowers it. All this is at 0 K, for perfectly ordered crystals, without zero-point energy, spin–orbit coupling or a Hubbard U. VASP gives the energies, forces and stresses, and our own optimiser moves the atoms and the cell, with the stress corrected for the finite cutoff.", "caveats": ["The ground state's runs didn't search the filling of the open d or f shell, so a state of lower energy, perhaps with a gap, may have been missed.", "It is calculated as a normal spinel, with all the Cu on the tetrahedral sites. Real samples are partly inverted."]}, "structure": {"origin_choice": 2, "cell": {"a": 8.125}, "sites": [["Cu", "8a", 0.125, 0.125, 0.125], ["Al", "16d", 0.5, 0.5, 0.5], ["O", "32e", 0.2645, 0.2645, 0.2645]], "relaxed_in": "rev-vdW-DF2", "starting_structure": "a calculated one from the Materials Project", "before_relaxation": {"space_group": "Fd-3m", "origin_choice": 2, "cell": {"a": 8.062}, "sites": [["Cu", "8a", 0.125, 0.125, 0.125], ["Al", "16d", 0.5, 0.5, 0.5], ["O", "32e", 0.2645, 0.2645, 0.2645]]}}, "values": {"volume_Å3_per_atom": 9.58, "density_g_per_cm3": 4.5, "formation_energy_eV_per_atom": -2.428, "band_gap_eV": 0.0, "magnetic_order": "ferromagnetic", "net_spin_moment_μB_per_formula_unit": 1.0, "largest_atomic_spin_moment_μB": 0.61}, "notes_on_the_results": {"notes": ["Relaxed CuAl₂O₄: space group Fd-3m, 14 atoms in the primitive cell, 9.58 Å³ per atom, 4.50 g/cm³", "Neighbours: Cu has 4 O at 1.96 Å [CuO₄ tetrahedron]. Al has 6 O at 1.92 Å [AlO₆ octahedron, angles 83 to 97°]. O has 3 Al at 1.92 Å and 1 Cu at 1.96 Å. The shortest Al–Al distance is 2.87 Å, Cu–Al 3.37 Å and Cu–Cu 3.52 Å.", "Formation energy: −2.428 eV per atom, from fcc Cu (space group Fm-3m), fcc Al (space group Fm-3m) and O₂ molecules.", "Magnetism: ferromagnetic, with a net moment of 1.00 μB per formula unit (μ₀M = 0.174 T). The moments within atomic spheres, whose radii are about 0.4 of each atom's shortest bond and so grow with it, are Cu 0.61, O 0.08 μB.", "This is the lowest state found from 15 collinear starts. On the structure relaxed from parallel spins, rougher runs with fewer k-points give the states these energies in meV per Cu, by the share of Cu–Cu pairs that are opposed: parallel, 0; all at 3.52 Å and all at 6.74 Å, +16.5; 1/4 at 3.52 Å and 7/12 at 6.74 Å, +28; 1/4 at 3.52 Å and 3/4 at 6.74 Å, +32. With the full k-points, and relaxed only where that promised a gain, the best other state lies 19.7 meV per Cu higher. The list leaves out further states, from +40 up.", "Band gap (rev-vdW-DF2): none, so it is a metal. The density of states at the Fermi level, averaged over about 0.1 eV, is 0.72 per eV per atom. Its spin polarisation is 100%, in favour of the minority spin. It is a half-metal: the majority spin has a gap of 3.64 eV, with the Fermi level 0.20 eV above the gap's lower edge."]}, "run_times": {"this_calculation": ["VASP, rev-vdW-DF2 single point, 16 runs (14 atoms): from 25 s (5×5×5 k-mesh, light settings) to 1.9 min (7×7×7 k-mesh, spin-polarised) on 16 vCPUs, summing to 15 min.", "VASP, rev-vdW-DF2 single point, 4 runs (spin-polarised, light settings): from 72 s (28 atoms, 64 k-points) to 13 min (56 atoms, 32 k-points) on 32 vCPUs, summing to 18 min.", "The learned potential PET-OMat, finite-difference Hessian to precondition DFT's relaxation (14 atoms): 11 s on 4 vCPUs (AMD EPYC).", "VASP, rev-vdW-DF2 relaxation (14 atoms, 6×6×6 k-mesh, spin-polarised, 3 steps): 2.3 min on 16 vCPUs (AMD EPYC).", "VASP, rev-vdW-DF2 single point with band energies (14 atoms, 7×7×7 k-mesh, bands at 56 k-points, spin-polarised): 2.5 min on 16 vCPUs (AMD EPYC).", "Together these used 15 vCPU-hours."]}}